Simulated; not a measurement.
{"material": "monolayer SnO on In(001)", "family": "contacts to monolayer semiconductors", "design": {"channel": "SnO", "contact": "In", "face": "(001)"}, "system": "monolayer SnO on In(001)", "channel": "SnO", "contact": "In", "contact_structure": "body-centred tetragonal", "contact_face": "(001)", "method": "One unstrained sheet on a slab of the contact, relaxed in r²SCAN+rVV10 by our DFT code, with 0.1 eV of Gaussian smearing, from a structure that the learned potential PET-MAD had chosen and relaxed. The free sheet's HSE06 band edges, with spin–orbit shifts from r²SCAN in VASP, are placed by the electrostatic potential at the sheet's innermost atoms. The values are the cells' weighted mean.", "check_against_measurements": {"summary": "Against published spectra of 18 monolayers on clean conductors (such as those of Bruix et al.), hole barriers were 0.20 eV off (root mean square, and 0.64 at worst), and the change from one channel to another 0.13 eV off, while three monolayer transistors' electron barriers (Xing et al. and Liu et al.) were 0.16 to 0.63 eV under the calculated ones. The change from one contact to another is much less sure: in those spectra it was 0.23 eV off, no better than predicting no change (0.20), and in devices, mostly of thicker flakes that were calculated as one sheet, it was 0.34 eV off against 0.42, a gain that rests on one laboratory's series, with only 5 of 14 large calculated changes measured at half their size or more. One more measured contact gave no result, as its relaxation didn't settle. A later comparison, with one spectrum each of MoSSe, WSSe, PtTe₂, phosphorene, arsenene and PbI₂ (such as that of Sakano et al.), was worse: their hole barriers were 0.38 eV off (0.73 for phosphorene), and a change of channel 0.41 eV, against 0.73 for predicting none. Beyond those, only the dichalcogenides of Mo and W, PtSe₂, InSe and GaSe were compared. The other properties, the metallic compounds and most of the other contacts weren't.", "properties": {"electron barrier": {"bar": "missed, with an error of 0.23 eV in a change of contact in spectra, against 0.20 for predicting no change, though it met the bar in devices and, over all the spectra, for a change of channel", "least_change_taken_as_resolved": "0.45 eV"}, "hole barrier": {"bar": "missed, with an error of 0.23 eV in a change of contact in spectra, against 0.20 for predicting no change, though it met the bar in devices and, over all the spectra, for a change of channel", "least_change_taken_as_resolved": "0.45 eV"}}, "failed": {"a barrier's change between two contacts, against spectra": "an error in a change of 0.23 eV, against a bar of 0.40 and 0.20 for predicting no change, though it beat that against devices"}}, "limits": "This is an ideal, clean and static contact to an undoped sheet, unlike a metal that is evaporated straight onto one. The free sheet's edges are moved rigidly, which leaves out the contact's screening of the gap and the mixing of their states. Barriers read from transistors can be far lower. Only pure Fe, Co and Ni have spin, and no charge density wave is looked for, though a contact's free top layer can relax into one. The sheet can shift one thin slab's work function by up to about 0.3 eV.", "definitions": "The electron barrier is the sheet's conduction edge less the Fermi level, and the hole barrier the Fermi level less its valence edge. The spacing is between the two facing planes of atoms. The work of separation parts the two without letting either relax.", "free_sheet": {"structure": "litharge type", "lattice_A": [3.755, 3.755], "ionisation_energy_eV": 6.131, "electron_affinity_eV": 2.143}, "values": {"electron_barrier_eV": 1.639, "hole_barrier_eV": 2.349, "work_function_of_slab_underside_eV": 4.048, "vacuum_level_change_on_adding_sheet_eV": -0.222, "rigid_work_of_separation_J_per_m2": 0.352, "spacing_between_outer_planes_A": 3.183}, "cells": [{"contact_thickness": "4 planes", "contact_strains": [-0.0059, -0.0059], "area_A2": 183.29, "weight": 0.5, "values": {"electron_barrier_eV": 1.653, "hole_barrier_eV": 2.336, "work_function_of_slab_underside_eV": 4.068, "vacuum_level_change_on_adding_sheet_eV": -0.227, "rigid_work_of_separation_J_per_m2": 0.332, "spacing_between_outer_planes_A": 3.238}, "largest_force_eV_per_A": 0.007, "structure_from_learned_potential": {"cell_A": [[-11.265, -7.51, 0.0], [7.51, -11.265, 0.0], [0.0, 0.0, 27.135]], "symbols": ["Sn", "Sn", "O", "O", "Sn", "Sn", "O", "O", "Sn", "Sn", "O", "O", "Sn", "Sn", "O", "O", "Sn", "Sn", "O", "O", "Sn", "Sn", "O", "O", "Sn", "Sn", "O", "O", "Sn", "Sn", "O", "O", "Sn", "Sn", "O", "O", "Sn", "Sn", "O", "O", "Sn", "Sn", "O", "O", "Sn", "Sn", "O", "O", "Sn", "Sn", "O", "O", "In", "In", "In", "In", "In", "In", "In", "In", "In", "In", "In", "In", "In", "In", "In", "In", "In", "In", "In", "In", "In", "In", "In", "In", "In", "In", "In", "In", "In", "In", "In", "In", "In", "In", "In", "In", "In", "In", "In", "In", "In", "In", "In", "In", "In", "In", "In", "In", "In", "In", "In", "In", "In", "In", "In", "In", "In", "In", "In", "In", "In", "In", "In", "In", "In", "In", "In", "In", "In", "In", "In", "In"], "positions_A": [[-12.778, -19.072, 20.109], [-10.897, -17.186, 17.775], [-12.762, -17.195, 18.937], [-10.884, -19.065, 18.947], [-12.758, -15.292, 20.086], [-10.89, -13.398, 17.715], [-12.755, -13.401, 18.922], [-10.9, -15.293, 18.882], [-8.986, -22.83, 20.135], [-7.142, -20.92, 17.809], [-9.003, -20.931, 18.985], [-7.121, -22.794, 18.937], [-9.011, -19.031, 20.135], [-7.156, -17.169, 17.759], [-9.029, -17.171, 18.93], [-7.148, -19.038, 18.938], [-9.024, -15.269, 20.081], [-7.139, -13.418, 17.701], [-9.024, -13.407, 18.884], [-7.152, -15.296, 18.902], [-9.001, -11.526, 20.058], [-7.106, -9.664, 17.703], [-8.996, -9.646, 18.871], [-7.126, -11.54, 18.88], [-5.221, -22.788, 20.092], [-3.365, -20.9, 17.718], [-5.257, -20.903, 18.905], [-3.375, -22.776, 18.876], [-5.242, -19.031, 20.092], [-3.37, -17.172, 17.736], [-5.265, -17.17, 18.882], [-3.371, -19.032, 18.915], [-5.269, -15.297, 20.08], [-3.373, -13.448, 17.741], [-5.257, -13.436, 18.882], [-3.373, -15.312, 18.928], [-5.258, -11.558, 20.07], [-3.36, -9.694, 17.732], [-5.228, -9.677, 18.896], [-3.366, -11.572, 18.901], [-5.224, -7.812, 20.084], [-3.355, -5.903, 17.763], [-5.222, -5.913, 18.927], [-3.352, -7.79, 18.881], [-1.479, -19.058, 20.077], [0.413, -17.181, 17.768], [-1.48, -17.177, 18.888], [0.41, -19.05, 18.908], [-1.498, -15.323, 20.104], [0.4, -13.435, 17.817], [-1.484, -13.446, 18.923], [0.405, -15.312, 18.95], [-8.234, -8.162, 14.584], [-7.455, -5.033, 14.642], [-5.569, -11.81, 14.58], [-5.063, -8.633, 14.589], [-4.326, -5.541, 14.621], [-3.749, -2.452, 14.681], [-3.02, -15.65, 14.615], [-2.421, -12.494, 14.619], [-1.912, -9.368, 14.592], [-1.19, -6.305, 14.6], [-0.67, -3.182, 14.596], [-0.075, -0.02, 14.59], [0.669, -13.179, 14.676], [1.225, -10.09, 14.642], [1.976, -7.015, 14.587], [2.486, -3.843, 14.578], [4.358, -10.604, 14.627], [5.148, -7.487, 14.59], [-9.387, -6.258, 12.014], [-1.252, -14.394, 12.014], [-6.884, -10.013, 12.014], [-6.258, -6.884, 12.014], [1.877, -15.02, 12.014], [2.503, -11.89, 12.014], [-4.381, -13.768, 12.014], [-3.755, -10.639, 12.014], [-3.129, -7.51, 12.014], [-2.503, -4.381, 12.014], [-1.877, -1.252, 12.014], [6.258, -9.387, 12.014], [-0.626, -11.265, 12.014], [0.0, -8.136, 12.014], [0.626, -5.006, 12.014], [1.252, -1.877, 12.014], [3.129, -8.761, 12.014], [-7.51, -13.142, 12.014], [-3.129, -15.645, 9.51], [-2.503, -12.516, 9.51], [-8.136, -8.136, 9.51], [-7.51, -5.006, 9.51], [0.626, -13.142, 9.51], [1.252, -10.013, 9.51], [-5.632, -11.89, 9.51], [-5.006, -8.761, 9.51], [-4.381, -5.632, 9.51], [-3.755, -2.503, 9.51], [4.381, -10.639, 9.51], [5.006, -7.51, 9.51], [-1.877, -9.387, 9.51], [-1.252, -6.258, 9.51], [-0.626, -3.129, 9.51], [0.0, 0.0, 9.51], [1.877, -6.884, 9.51], [2.503, -3.755, 9.51], [-4.381, -13.768, 7.0], [-3.755, -10.639, 7.0], [-9.387, -6.258, 7.0], [-1.252, -14.394, 7.0], [-0.626, -11.265, 7.0], [0.0, -8.136, 7.0], [-6.884, -10.013, 7.0], [-6.258, -6.884, 7.0], [-5.632, -3.755, 7.0], [2.503, -11.89, 7.0], [3.129, -8.761, 7.0], [-7.51, -13.142, 7.0], [-3.129, -7.51, 7.0], [-2.503, -4.381, 7.0], [-1.877, -1.252, 7.0], [-5.006, -16.897, 7.0], [0.626, -5.006, 7.0], [-10.013, -9.387, 7.0]]}, "structure_after_dft": {"cell_A": [[-11.265, -7.51, 0.0], [7.51, -11.265, 0.0], [0.0, 0.0, 27.135]], "symbols": ["Sn", "Sn", "O", "O", "Sn", "Sn", "O", "O", "Sn", "Sn", "O", "O", "Sn", "Sn", "O", "O", "Sn", "Sn", "O", "O", "Sn", "Sn", "O", "O", "Sn", "Sn", "O", "O", "Sn", "Sn", "O", "O", "Sn", "Sn", "O", "O", "Sn", "Sn", "O", "O", "Sn", "Sn", "O", "O", "Sn", "Sn", "O", "O", "Sn", "Sn", "O", "O", "In", "In", "In", "In", "In", "In", "In", "In", "In", "In", "In", "In", "In", "In", "In", "In", "In", "In", "In", "In", "In", "In", "In", "In", "In", "In", "In", "In", "In", "In", "In", "In", "In", "In", "In", "In", "In", "In", "In", "In", "In", "In", "In", "In", "In", "In", "In", "In", "In", "In", "In", "In", "In", "In", "In", "In", "In", "In", "In", "In", "In", "In", "In", "In", "In", "In", "In", "In", "In", "In", "In", "In"], "positions_A": [[-12.804, -19.084, 20.142], [-10.907, -17.208, 17.806], [-12.769, -17.206, 18.982], [-10.901, -19.08, 19.006], [-12.763, -15.292, 20.107], [-10.909, -13.4, 17.723], [-12.755, -13.388, 18.969], [-10.915, -15.296, 18.897], [-8.971, -22.826, 20.191], [-7.146, -20.898, 17.857], [-9.003, -20.924, 19.046], [-7.108, -22.772, 18.987], [-9.027, -19.028, 20.196], [-7.174, -17.191, 17.794], [-9.051, -17.181, 18.981], [-7.156, -19.032, 19.02], [-9.039, -15.256, 20.089], [-7.152, -13.435, 17.676], [-9.035, -13.404, 18.886], [-7.176, -15.306, 18.911], [-8.99, -11.517, 20.035], [-7.098, -9.658, 17.672], [-8.983, -9.636, 18.858], [-7.126, -11.547, 18.849], [-5.204, -22.771, 20.122], [-3.379, -20.884, 17.725], [-5.251, -20.876, 18.949], [-3.377, -22.762, 18.886], [-5.228, -19.014, 20.131], [-3.366, -17.172, 17.754], [-5.274, -17.171, 18.902], [-3.358, -19.022, 18.953], [-5.286, -15.293, 20.082], [-3.356, -13.468, 17.748], [-5.265, -13.456, 18.865], [-3.374, -15.328, 18.969], [-5.27, -11.573, 20.044], [-3.346, -9.691, 17.736], [-5.219, -9.688, 18.893], [-3.367, -11.592, 18.904], [-5.217, -7.827, 20.088], [-3.351, -5.877, 17.793], [-5.202, -5.901, 18.983], [-3.344, -7.79, 18.891], [-1.454, -19.063, 20.074], [0.435, -17.155, 17.793], [-1.459, -17.176, 18.909], [0.436, -19.047, 18.901], [-1.504, -15.339, 20.144], [0.402, -13.442, 17.87], [-1.488, -13.469, 18.971], [0.42, -15.311, 19.02], [-8.277, -8.148, 14.511], [-7.475, -5.046, 14.551], [-5.583, -11.792, 14.515], [-5.095, -8.616, 14.498], [-4.334, -5.539, 14.533], [-3.76, -2.432, 14.591], [-3.037, -15.645, 14.519], [-2.443, -12.474, 14.505], [-1.936, -9.358, 14.528], [-1.199, -6.322, 14.516], [-0.686, -3.206, 14.507], [-0.116, -0.03, 14.502], [0.637, -13.202, 14.601], [1.198, -10.094, 14.54], [1.975, -7.013, 14.504], [2.472, -3.835, 14.51], [4.332, -10.578, 14.554], [5.148, -7.477, 14.503], [-9.387, -6.258, 11.992], [-1.252, -14.394, 11.992], [-6.884, -10.013, 11.992], [-6.258, -6.884, 11.992], [1.877, -15.02, 11.992], [2.503, -11.89, 11.992], [-4.381, -13.768, 11.992], [-3.755, -10.639, 11.992], [-3.129, -7.51, 11.992], [-2.503, -4.381, 11.992], [-1.877, -1.252, 11.992], [6.258, -9.387, 11.992], [-0.626, -11.265, 11.992], [0.0, -8.136, 11.992], [0.626, -5.006, 11.992], [1.252, -1.877, 11.992], [3.129, -8.761, 11.992], [-7.51, -13.142, 11.992], [-3.129, -15.645, 9.518], [-2.503, -12.516, 9.518], [-8.136, -8.136, 9.518], [-7.51, -5.006, 9.518], [0.626, -13.142, 9.518], [1.252, -10.013, 9.518], [-5.632, -11.89, 9.518], [-5.006, -8.761, 9.518], [-4.381, -5.632, 9.518], [-3.755, -2.503, 9.518], [4.381, -10.639, 9.518], [5.006, -7.51, 9.518], [-1.877, -9.387, 9.518], [-1.252, -6.258, 9.518], [-0.626, -3.129, 9.518], [0.0, 0.0, 9.518], [1.877, -6.884, 9.518], [2.503, -3.755, 9.518], [-4.381, -13.768, 7.031], [-3.755, -10.639, 7.031], [-9.387, -6.258, 7.031], [-1.252, -14.394, 7.031], [-0.626, -11.265, 7.031], [0.0, -8.136, 7.031], [-6.884, -10.013, 7.031], [-6.258, -6.884, 7.031], [-5.632, -3.755, 7.031], [2.503, -11.89, 7.031], [3.129, -8.761, 7.031], [-7.51, -13.142, 7.031], [-3.129, -7.51, 7.031], [-2.503, -4.381, 7.031], [-1.877, -1.252, 7.031], [-5.006, -16.897, 7.031], [0.626, -5.006, 7.031], [-10.013, -9.387, 7.031]]}}, {"contact_thickness": "5 planes", "contact_strains": [-0.0059, -0.0059], "area_A2": 183.29, "weight": 0.5, "values": {"electron_barrier_eV": 1.626, "hole_barrier_eV": 2.363, "work_function_of_slab_underside_eV": 4.028, "vacuum_level_change_on_adding_sheet_eV": -0.216, "rigid_work_of_separation_J_per_m2": 0.372, "spacing_between_outer_planes_A": 3.129}, "largest_force_eV_per_A": 0.014, "structure_from_learned_potential": {"cell_A": [[-11.265, -7.51, 0.0], [7.51, -11.265, 0.0], [0.0, 0.0, 29.651]], "symbols": ["Sn", "Sn", "O", "O", "Sn", "Sn", "O", "O", "Sn", "Sn", "O", "O", "Sn", "Sn", "O", "O", "Sn", "Sn", "O", "O", "Sn", "Sn", "O", "O", "Sn", "Sn", "O", "O", "Sn", "Sn", "O", "O", "Sn", "Sn", "O", "O", "Sn", "Sn", "O", "O", "Sn", "Sn", "O", "O", "Sn", "Sn", "O", "O", "Sn", "Sn", "O", "O", "In", "In", "In", "In", "In", "In", "In", "In", "In", "In", "In", "In", "In", "In", "In", "In", "In", "In", "In", "In", "In", "In", "In", "In", "In", "In", "In", "In", "In", "In", "In", "In", "In", "In", "In", "In", "In", "In", "In", "In", "In", "In", "In", "In", "In", "In", "In", "In", "In", "In", "In", "In", "In", "In", "In", "In", "In", "In", "In", "In", "In", "In", "In", "In", "In", "In", "In", "In", "In", "In", "In", "In", "In", "In", "In", "In", "In", "In", "In", "In", "In", "In", "In", "In", "In", "In", "In", "In", "In", "In"], "positions_A": [[-11.538, -20.274, 22.625], [-9.654, -18.403, 20.302], [-11.539, -18.394, 21.434], [-9.654, -20.266, 21.452], [-11.552, -16.53, 22.635], [-9.669, -14.645, 20.33], [-11.545, -14.65, 21.452], [-9.661, -16.52, 21.465], [-7.797, -24.033, 22.626], [-5.916, -22.166, 20.273], [-7.78, -22.152, 21.45], [-5.914, -24.04, 21.442], [-7.778, -20.283, 22.63], [-5.906, -18.39, 20.301], [-7.78, -18.389, 21.459], [-5.907, -20.266, 21.432], [-7.786, -16.524, 22.651], [-5.922, -14.631, 20.327], [-7.797, -14.635, 21.479], [-5.916, -16.503, 21.462], [-7.802, -12.74, 22.642], [-5.932, -10.867, 20.287], [-7.812, -10.875, 21.448], [-5.931, -12.749, 21.454], [-4.051, -24.03, 22.634], [-2.177, -22.138, 20.295], [-4.044, -22.152, 21.462], [-2.166, -24.026, 21.453], [-4.038, -20.262, 22.626], [-2.16, -18.368, 20.265], [-4.038, -18.375, 21.456], [-2.173, -20.259, 21.431], [-4.021, -16.5, 22.63], [-2.146, -14.618, 20.268], [-4.045, -14.62, 21.44], [-2.162, -16.491, 21.435], [-4.037, -12.745, 22.626], [-2.16, -10.883, 20.277], [-4.048, -10.879, 21.428], [-2.16, -12.748, 21.458], [-4.05, -9.006, 22.627], [-2.172, -7.146, 20.282], [-4.043, -7.136, 21.441], [-2.162, -9.015, 21.461], [-0.296, -20.251, 22.624], [1.587, -18.386, 20.257], [-0.295, -18.382, 21.441], [1.58, -20.267, 21.45], [-0.278, -16.504, 22.618], [1.611, -14.642, 20.259], [-0.275, -14.626, 21.43], [1.597, -16.512, 21.441], [-8.049, -8.232, 17.112], [-7.544, -5.062, 17.093], [-5.625, -11.885, 17.138], [-4.887, -8.743, 17.109], [-4.347, -5.549, 17.098], [-3.803, -2.388, 17.12], [-3.19, -15.695, 17.119], [-2.553, -12.535, 17.109], [-1.787, -9.374, 17.124], [-1.198, -6.22, 17.145], [-0.632, -3.112, 17.1], [0.039, -0.04, 17.106], [0.545, -13.139, 17.106], [1.29, -10.002, 17.164], [1.904, -6.889, 17.198], [2.52, -3.815, 17.15], [4.408, -10.56, 17.153], [4.986, -7.48, 17.202], [-9.387, -6.258, 14.554], [-1.252, -14.394, 14.554], [-6.884, -10.013, 14.554], [-6.258, -6.884, 14.554], [1.877, -15.02, 14.554], [2.503, -11.89, 14.554], [-4.381, -13.768, 14.554], [-3.755, -10.639, 14.554], [-3.129, -7.51, 14.554], [-2.503, -4.381, 14.554], [-1.877, -1.252, 14.554], [6.258, -9.387, 14.554], [-0.626, -11.265, 14.554], [0.0, -8.136, 14.554], [0.626, -5.006, 14.554], [1.252, -1.877, 14.554], [3.129, -8.761, 14.554], [-7.51, -13.142, 14.554], [-3.129, -15.645, 12.024], [-2.503, -12.516, 12.024], [-8.136, -8.136, 12.024], [-7.51, -5.006, 12.024], [0.626, -13.142, 12.024], [1.252, -10.013, 12.024], [-5.632, -11.89, 12.024], [-5.006, -8.761, 12.024], [-4.381, -5.632, 12.024], [-3.755, -2.503, 12.024], [4.381, -10.639, 12.024], [5.006, -7.51, 12.024], [-1.877, -9.387, 12.024], [-1.252, -6.258, 12.024], [-0.626, -3.129, 12.024], [0.0, 0.0, 12.024], [1.877, -6.884, 12.024], [2.503, -3.755, 12.024], [-4.381, -13.768, 9.508], [-3.755, -10.639, 9.508], [-9.387, -6.258, 9.508], [-1.252, -14.394, 9.508], [-0.626, -11.265, 9.508], [0.0, -8.136, 9.508], [-6.884, -10.013, 9.508], [-6.258, -6.884, 9.508], [-5.632, -3.755, 9.508], [2.503, -11.89, 9.508], [3.129, -8.761, 9.508], [-7.51, -13.142, 9.508], [-3.129, -7.51, 9.508], [-2.503, -4.381, 9.508], [-1.877, -1.252, 9.508], [-5.006, -16.897, 9.508], [0.626, -5.006, 9.508], [-10.013, -9.387, 9.508], [-5.632, -11.89, 7.0], [-5.006, -8.761, 7.0], [-3.129, -15.645, 7.0], [-2.503, -12.516, 7.0], [-1.877, -9.387, 7.0], [-1.252, -6.258, 7.0], [-8.136, -8.136, 7.0], [-7.51, -5.006, 7.0], [0.626, -13.142, 7.0], [1.252, -10.013, 7.0], [1.877, -6.884, 7.0], [2.503, -3.755, 7.0], [-4.381, -5.632, 7.0], [-3.755, -2.503, 7.0], [4.381, -10.639, 7.0], [-6.258, -15.02, 7.0], [-0.626, -3.129, 7.0], [0.0, 0.0, 7.0]]}, "structure_after_dft": {"cell_A": [[-11.265, -7.51, 0.0], [7.51, -11.265, 0.0], [0.0, 0.0, 29.651]], "symbols": ["Sn", "Sn", "O", "O", "Sn", "Sn", "O", "O", "Sn", "Sn", "O", "O", "Sn", "Sn", "O", "O", "Sn", "Sn", "O", "O", "Sn", "Sn", "O", "O", "Sn", "Sn", "O", "O", "Sn", "Sn", "O", "O", "Sn", "Sn", "O", "O", "Sn", "Sn", "O", "O", "Sn", "Sn", "O", "O", "Sn", "Sn", "O", "O", "Sn", "Sn", "O", "O", "In", "In", "In", "In", "In", "In", "In", "In", "In", "In", "In", "In", "In", "In", "In", "In", "In", "In", "In", "In", "In", "In", "In", "In", "In", "In", "In", "In", "In", "In", "In", "In", "In", "In", "In", "In", "In", "In", "In", "In", "In", "In", "In", "In", "In", "In", "In", "In", "In", "In", "In", "In", "In", "In", "In", "In", "In", "In", "In", "In", "In", "In", "In", "In", "In", "In", "In", "In", "In", "In", "In", "In", "In", "In", "In", "In", "In", "In", "In", "In", "In", "In", "In", "In", "In", "In", "In", "In", "In", "In"], "positions_A": [[-11.467, -20.264, 22.528], [-9.556, -18.379, 20.26], [-11.472, -18.403, 21.328], [-9.55, -20.261, 21.369], [-11.544, -16.596, 22.604], [-9.652, -14.696, 20.338], [-11.544, -14.752, 21.418], [-9.598, -16.554, 21.503], [-7.806, -24.094, 22.49], [-5.876, -22.207, 20.187], [-7.719, -22.192, 21.37], [-5.909, -24.138, 21.339], [-7.7, -20.314, 22.544], [-5.86, -18.323, 20.255], [-7.682, -18.37, 21.463], [-5.852, -20.267, 21.298], [-7.729, -16.521, 22.666], [-5.952, -14.559, 20.323], [-7.803, -14.623, 21.52], [-5.88, -16.428, 21.44], [-7.865, -12.726, 22.66], [-6.027, -10.889, 20.243], [-7.916, -10.887, 21.44], [-5.994, -12.705, 21.5], [-4.1, -24.107, 22.595], [-2.24, -22.193, 20.254], [-4.07, -22.207, 21.478], [-2.218, -24.085, 21.445], [-4.045, -20.253, 22.554], [-2.206, -18.321, 20.17], [-4.026, -18.308, 21.458], [-2.241, -20.251, 21.301], [-3.984, -16.412, 22.578], [-2.152, -14.532, 20.176], [-4.046, -14.515, 21.383], [-2.166, -16.398, 21.337], [-4.036, -12.682, 22.585], [-2.151, -10.886, 20.209], [-4.1, -10.878, 21.308], [-2.134, -12.694, 21.452], [-4.112, -9.027, 22.528], [-2.157, -7.239, 20.196], [-4.078, -7.208, 21.302], [-2.172, -9.083, 21.461], [-0.379, -20.217, 22.533], [1.536, -18.411, 20.118], [-0.352, -18.349, 21.349], [1.483, -20.283, 21.37], [-0.266, -16.454, 22.482], [1.665, -14.626, 20.124], [-0.227, -14.569, 21.296], [1.602, -16.521, 21.298], [-8.054, -8.257, 17.086], [-7.55, -5.074, 17.103], [-5.668, -11.837, 17.098], [-4.874, -8.73, 17.076], [-4.345, -5.542, 17.105], [-3.826, -2.367, 17.073], [-3.197, -15.708, 17.074], [-2.602, -12.538, 17.076], [-1.778, -9.385, 17.086], [-1.198, -6.219, 17.062], [-0.673, -3.107, 17.092], [0.048, -0.058, 17.076], [0.505, -13.153, 17.085], [1.297, -10.053, 17.1], [1.88, -6.946, 17.142], [2.464, -3.845, 17.078], [4.432, -10.545, 17.088], [4.99, -7.439, 17.131], [-9.387, -6.258, 14.578], [-1.252, -14.394, 14.578], [-6.884, -10.013, 14.578], [-6.258, -6.884, 14.578], [1.877, -15.02, 14.578], [2.503, -11.89, 14.578], [-4.381, -13.768, 14.578], [-3.755, -10.639, 14.578], [-3.129, -7.51, 14.578], [-2.503, -4.381, 14.578], [-1.877, -1.252, 14.578], [6.258, -9.387, 14.578], [-0.626, -11.265, 14.578], [0.0, -8.136, 14.578], [0.626, -5.006, 14.578], [1.252, -1.877, 14.578], [3.129, -8.761, 14.578], [-7.51, -13.142, 14.578], [-3.129, -15.645, 12.049], [-2.503, -12.516, 12.049], [-8.136, -8.136, 12.049], [-7.51, -5.006, 12.049], [0.626, -13.142, 12.049], [1.252, -10.013, 12.049], [-5.632, -11.89, 12.049], [-5.006, -8.761, 12.049], [-4.381, -5.632, 12.049], [-3.755, -2.503, 12.049], [4.381, -10.639, 12.049], [5.006, -7.51, 12.049], [-1.877, -9.387, 12.049], [-1.252, -6.258, 12.049], [-0.626, -3.129, 12.049], [0.0, 0.0, 12.049], [1.877, -6.884, 12.049], [2.503, -3.755, 12.049], [-4.381, -13.768, 9.569], [-3.755, -10.639, 9.569], [-9.387, -6.258, 9.569], [-1.252, -14.394, 9.569], [-0.626, -11.265, 9.569], [0.0, -8.136, 9.569], [-6.884, -10.013, 9.569], [-6.258, -6.884, 9.569], [-5.632, -3.755, 9.569], [2.503, -11.89, 9.569], [3.129, -8.761, 9.569], [-7.51, -13.142, 9.569], [-3.129, -7.51, 9.569], [-2.503, -4.381, 9.569], [-1.877, -1.252, 9.569], [-5.006, -16.897, 9.569], [0.626, -5.006, 9.569], [-10.013, -9.387, 9.569], [-5.632, -11.89, 7.104], [-5.006, -8.761, 7.104], [-3.129, -15.645, 7.104], [-2.503, -12.516, 7.104], [-1.877, -9.387, 7.104], [-1.252, -6.258, 7.104], [-8.136, -8.136, 7.104], [-7.51, -5.006, 7.104], [0.626, -13.142, 7.104], [1.252, -10.013, 7.104], [1.877, -6.884, 7.104], [2.503, -3.755, 7.104], [-4.381, -5.632, 7.104], [-3.755, -2.503, 7.104], [4.381, -10.639, 7.104], [-6.258, -15.02, 7.104], [-0.626, -3.129, 7.104], [0.0, 0.0, 7.104]]}}], "run_times": ["starting structure from the learned potential PET-MAD, 2 runs (124 to 142 atoms): 43 to 49 s each on 16 vCPUs (AMD EPYC).", "r²SCAN+rVV10 relaxation in our DFT code, 2 runs (124 to 142 atoms): 683 to 687 s each on 60 vCPUs (AMD EPYC).", "r²SCAN+rVV10 single point in our DFT code, 2 runs (124 to 142 atoms): 172 to 180 s each on 60 vCPUs (AMD EPYC).", "r²SCAN+rVV10 single points on the whole and its two parts in our DFT code, 2 runs (124 to 142 atoms): 289 to 742 s each on 60 vCPUs (AMD EPYC, Intel Xeon)."]}